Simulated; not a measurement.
{"formula": "Ba4In6Bi7", "space_group": "Im-3m", "property": "orbital make-up of the electronic states", "method": {"name": "r²SCAN+rVV10, with Löwdin's projections of the states", "program": "our DFT code", "known_error": "In our tests on 61 crystals, our DFT code and VASP agreed within 0.05 eV on a centre and 1 point on a share nine times in ten, but another choice of orbitals often changes a share by 10 to 60% of itself, and typically moves a centre by 0.1 eV, or by 0.3 for an early metal's d and 0.7 for a metal's p."}, "notes": ["Our DFT code projects the states on free atoms' orbitals, made orthogonal by Löwdin's method, and our own script averages over energy, so counts and shares are approximate.", "A shell's centre is the mean energy of the middle 80% of its filled states, over all its element's atoms, and its marks are the means around their 10% and 90% points. Its count includes its share of the bonds, so a formally empty shell has one too.", "Energies are from the Fermi level, and states are counted down to −17 eV. A shell may have gaps between its marks, so its centre is a mean and needn't be a level. Weight in a distant band can pull a mark far out, and the centre too.", "Densities of states are of both spins, and are converged to about 5%, except beside narrow peaks and in dips. Those at the Fermi level are averaged over about 0.1 eV, so beside a steep edge they take in its tail.", "The rest of the states lies in shells that aren't named, such as most elements' outer s, or in no orbital, as between the atoms. Most metals' empty p shells aren't projected on, so their neighbours' counts and shares take in part of that weight.", "The empty d shell of Ba is projected on for the shares, and not for the counts.", "The d shell of Ba is wide enough to take in part of the neighbours' states, so its weight at the Fermi level can be too high.", "These states are calculated without spin–orbit coupling, which would split Ba 5p, Bi 6p and In 5p."], "structure": {"cell": {"a": 10.429}, "sites": [["Ba", "8c", 0.25, 0.25, 0.25], ["In", "12e", 0.3218, 0, 0], ["Bi", "2a", 0, 0, 0], ["Bi", "12d", 0.25, 0, 0.5]], "relaxed_in": "r²SCAN+rVV10", "starting_structure": "a calculated one from the Alexandria database"}, "values": {"filled_shells": {"Ba 5p": {"electrons_per_atom": 6.0, "centre_eV": -14.3, "lower_mark_eV": -14.4, "upper_mark_eV": -13.9}, "In 5s": {"electrons_per_atom": 1.5, "centre_eV": -5.12, "lower_mark_eV": -7.5, "upper_mark_eV": -1.5}, "In 5p": {"electrons_per_atom": 2.0, "centre_eV": null, "lower_mark_eV": null, "upper_mark_eV": -0.7}, "Bi 6s": {"electrons_per_atom": 1.8, "centre_eV": -10.89, "lower_mark_eV": -12.1, "upper_mark_eV": -6.0}, "Bi 6p": {"electrons_per_atom": 3.5, "centre_eV": -2.72, "lower_mark_eV": -6.1, "upper_mark_eV": -0.8}}, "states_at_the_fermi_level_per_eV_per_atom": 0.28, "mean_states_per_eV_per_atom_in_ranges_from_the_fermi_level": {"−1.5 to 0 eV": 0.43, "−0.3 to 0 eV": 0.24, "0 to 0.3 eV": 0.38, "0 to 1.5 eV": 0.56}, "shares_at_the_fermi_level_percent": {"Bi 6p": 36, "In 5p": 27, "Ba 5d": 16, "In 5s": 9, "Bi 6s": 6, "the rest": 6}, "states_at_the_fermi_level_per_eV_per_atom_of_its_element": {"Ba 5d": 0.19, "In 5s": 0.073, "In 5p": 0.21, "Bi 6s": 0.039, "Bi 6p": 0.24}}, "ground_state": {"method": "r²SCAN+rVV10", "program": "our DFT code", "energy_above_hull_meV_per_atom": 54, "magnetic_order": "none"}, "notes_on_the_results": {"notes": ["Part of In 5p lies far down, among the s bands, which pull its lower mark down to −11.3 eV, and can pull its centre too, which comes out at −3.13 eV, so neither is given as a value.", "Within 1.5 eV of the Fermi level the density of states, per eV and atom and averaged over about 0.1 eV, is highest (0.79) at +1.30 eV. Within 1.5 eV of the Fermi level it is lowest (0.22) at −0.15 eV."]}, "run_times": {"this_property": ["Our DFT code, r²SCAN+rVV10 single point with density of states, 2 runs (17 atoms, 5×5×5 k-mesh, 9×9×9 k-mesh for the density of states): 35 to 51 s each on 16 vCPUs (Intel Xeon).", "Of these, the runs added for the analysis of the shells (methods run: r²SCAN+rVV10) used 14 vCPU-minutes.", "Of these, the runs added for the analysis of the Fermi level (methods run: r²SCAN+rVV10) used 9.3 vCPU-minutes.", "A calculation may also rest on runs that weren't added for it."]}}